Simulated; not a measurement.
{"formula": "CrPt12Al3", "space_group": "P4/mmm", "property": "magnetic ground state among collinear orders", "method": {"name": "r²SCAN", "program": "dft", "known_error": "On metals of V to Ni other than oxides and halides in our tests, it told rightly whether a magnet has a net moment or is an antiferromagnet in 82 of 96, made strong magnets' net moments 14% too large on average, and gave moments to 13 of 22 that have no magnetic order. Its competing phases and elements may have used any of our builds. Put on one zero, their energies agreed within 0.13 meV per atom in nine of ten, but about one magnetic run in fifty ended in another state."}, "notes": ["The moments are spins alone, and a site's is that within a sphere whose radius is about 0.4 of its atom's shortest bond.", "A label such as Pt3 counts that element's sites, in the structure's order.", "The values with spin–orbit coupling rest on a further run, with no atom moved and the spins started along c. All the others leave it out.", "r²SCAN puts the magnetic metals Cr, Fe and Co too low in energy beside many of their compounds, so one that has been made can seem unstable, most of all where that element is among its competing phases.", "Plain r²SCAN's moments in the antiferromagnetic metals that we tested were about right where the measured ones are large, but 1 to 2 μB too high where those are about 2 μB or less. Plain r²SCAN also gives moments, small or large, to many metals that have no magnetic order."], "caution": "Some of these results are doubtful; see the notes after them.", "values": {"magnetic_order": "antiferromagnetic", "kind_of_order_is_decided_in_this_method": false, "net_moment_μB_per_formula_unit": 0.0, "site_moments_μB": {"Cr": [3.12, -3.12], "Pt3": [0.05, -0.05], "Pt4": [0.04, -0.04]}, "with_spin_orbit": {"sizes_of_spin_moments_μB": {"Cr": 3.11}}, "without_it_on_the_same_k_points": {"sizes_of_spin_moments_μB": {"Cr": 3.12}}, "list_of_orders": [{"order": "spins opposed in 1/4 of the Cr–Cr pairs at 3.89 Å and none at 15.56 Å", "energy_meV_per_magnetic_atom": -0.4}, {"order": "the ground state's order (spins opposed in none of the Cr–Cr pairs at 3.89 Å and all at 15.56 Å)", "energy_meV_per_magnetic_atom": -0.4}, {"order": "parallel spins", "energy_meV_per_magnetic_atom": 0}, {"order": "spins opposed in half of the Cr–Cr pairs at 3.89 Å and all at 15.56 Å", "energy_meV_per_magnetic_atom": 62}, {"order": "spins opposed in all of the Cr–Cr pairs at 3.89 Å and all at 15.56 Å", "energy_meV_per_magnetic_atom": 84}]}, "structure": {"cell": {"a": 3.894, "c": 15.555}, "sites": [["Cr", "1a", 0, 0, 0], ["Pt", "1c", 0.5, 0.5, 0], ["Pt", "1d", 0.5, 0.5, 0.5], ["Pt", "2h", 0.5, 0.5, 0.2504], ["Pt", "4i", 0, 0.5, 0.1259], ["Pt", "4i", 0, 0.5, 0.3751], ["Al", "1b", 0, 0, 0.5], ["Al", "2g", 0, 0, 0.2516]], "relaxed_in": "r²SCAN", "starting_structure": "a calculated one from the Alexandria database"}, "ground_state": {"method": "r²SCAN", "program": "dft", "energy_above_hull_meV_per_atom": 16}, "notes_on_the_results": {"notes": ["By their coarse meshes of k-points, the list's energies can be several meV off.", "The magnetic order is undecided, since the lowest states are too close to rank with confidence. One of them has a net moment of 2.7 μB per formula unit, and the values are for another. Spins are parallel out to 14.04 Å, and opposed in all of the Cr–Cr pairs at 15.56 Å and in none at 15.58 Å. The spins form alternating (001) layers, 15.6 Å apart.", "This is the lowest state found from seven collinear starts. The list's distances and energies, per Cr, are from rougher runs with fewer k-points, on the structure relaxed from parallel spins. With the full k-points, and relaxed only where that promised a gain, this state lies 0.4 meV per Cr below parallel spins. Relaxing this order promised next to no gain, so its structure is the one to which the parallel start relaxed. The order that is lowest in the list ends 0.1 meV per Cr above this one. The list leaves out further states, from +63 up.", "By our own fit to the orders' energies, the couplings compete. So a non-collinear order, which this search leaves out, may be lower."]}}